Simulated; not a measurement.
{"formula": "LaMg2GaGe", "space_group": "I4mm", "property": "plasma frequency and Fermi velocity", "method": {"name": "r²SCAN", "program": "The DFT code and BoltzTraP2 26.3.1", "known_error": "In our tests on 28 metals, its plasma frequencies missed the measured ones by 13% in the median and were mostly too high, most of all in the magnets Fe and FeSn, at 1.7 and 2.6 times the measured."}, "notes": ["BoltzTraP2 interpolated the bands from 444 irreducible k-points. The sums over the Fermi surface are at 300 K, without spin–orbit coupling. The plasma frequency is Drude's, unscreened. All electrons are taken to have one mean free path λ, which isn't calculated. Correlations that make electrons heavier are left out.", "These are the figures of the magnetic order that is given, and can change much with that order."], "caution": "The crystal's structure or ground state is in some doubt; see the notes after the results.", "values": {"plasma_frequency_eV": 3.72, "rms_fermi_velocity_1e5_m_per_s": 5.7, "resistivity_times_mean_free_path_1e-16_ohm_m2": 22.1, "lowest_plasma_frequency_eV": 3.28, "highest_plasma_frequency_eV": 4.48, "resistivity_times_mean_free_path_along_best_axis_1e-16_ohm_m2": 15.2, "resistivity_times_mean_free_path_along_worst_axis_1e-16_ohm_m2": 28.6, "spin_polarisation_of_current_percent": 24}, "structure": {"cell": {"a": 4.404, "c": 11.645}, "sites": [["La", "2a", 0, 0, 0], ["Mg", "4b", 0, 0.5, 0.2483], ["Ga", "2a", 0, 0, 0.3882], ["Ge", "2a", 0, 0, 0.6032]], "relaxed_in": "r²SCAN", "starting_structure": "a calculated one from the Open Quantum Materials Database"}, "ground_state": {"method": "r²SCAN", "program": "dft", "energy_above_hull_meV_per_atom": 18, "magnetic_order": "ferromagnetic"}, "notes_on_the_results": {"notes": ["The plasma frequency is 3.28 eV in the ab plane and 4.48 along c, with a root mean square of 3.72.", "The resistivity times λ is 28.6 × 10⁻¹⁶ Ω m² in the ab plane and 15.2 along c, with a harmonic mean of 22.1.", "The mean plasma frequency is 2.93 eV for the majority spin and 2.29 eV for the minority spin, which add in squares. In these sums the two spins have 0.20 and 0.17 states per eV and atom, with root-mean-square velocities of 6.11 and 5.17 × 10⁵ m/s. With one relaxation time, the current's spin polarisation is 24%, in favour of the majority spin.", "The remaining notes are on the crystal's structure and ground state.", "DFT often gives a metal weak moments that the real one lacks, so this one's may not be real."]}, "run_times": {"this_property": ["r²SCAN single point with band energies (5 atoms, 864 k-points, bands at 87 k-points, spin-polarised): 40 s on 4 vCPUs (AMD EPYC).", "r²SCAN single point with band energies, 4 runs (5 atoms, 864 k-points, spin-polarised): from 14 s (bands at 180 k-points) to 23 s (bands at 320 k-points) on 16 vCPUs (AMD EPYC), summing to 81 s.", "BoltzTraP2, band interpolation and Boltzmann transport, 3 runs (5 atoms, 9 bands): from 10 s (87 irreducible k-points) to 15 s (444 irreducible k-points) on 4 vCPUs (AMD EPYC), summing to 35 s.", "Together these used 27 vCPU-minutes."]}}